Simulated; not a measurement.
{"formula": "Sr2Ag3Sn", "space_group": "Pmc2_1", "property": "relaxed structure and formation energy", "method": {"name": "r²SCAN", "program": "dft", "known_error": "On alloys and other crystals with few anions or none in our tests, it missed measured formation enthalpies by 0.05 eV per atom and volumes by 1.5% on average. Its competing phases and elements may have used any of our builds. Put on one zero, their energies agreed within 0.13 meV per atom in nine of ten, but about one magnetic run in fifty ended in another state."}, "notes": ["A learned potential took the relaxation's first steps, and DFT finished it. No distortion of lower symmetry was looked for, except any that an order of spins or orbitals brings, so the crystal may be unstable against one.", "The values with spin–orbit coupling rest on a further run, with no atom moved. All the others leave it out.", "The hull is built from a list of measured and predicted phases of these elements, in the same method. Most of those were relaxed by a learned potential and then loosely by DFT, which in a few left the potential's cell as it was.", "In our tests the cohesive energies of 22 transition metals missed by 0.4 eV per atom on average, and a compound carries its elements' errors in proportion.", "The states at the Fermi level are averaged over about 0.1 eV.", "A label such as Sr1 counts that element's sites, in the structure's order.", "The formation energy is relative to fcc Sr (ferromagnetic in r²SCAN, unlike the real metal; the moments lower that metal by about 8 meV per Sr atom), fcc Ag and grey Sn.", "r²SCAN puts grey tin, the reference for Sn, about 0.1 eV per atom too far below white tin, the metal (against the real difference in Mehl et al., arXiv:2010.07168). So a metal's formation energy can be about 0.1 eV too high for each Sn atom, as our fit to measured intermetallics also finds, with a wide scatter. That changes its energy above the hull only where elemental Sn is a competing phase."], "structure": {"cell": {"a": 4.876, "b": 8.302, "c": 7.883}, "sites": [["Sr", "2a", 0, 0.0503, 0], ["Sr", "2b", 0.5, 0.4588, 0.0071], ["Ag", "2a", 0, 0.3339, 0.7011], ["Ag", "2a", 0, 0.3362, 0.3039], ["Ag", "2b", 0.5, 0.1606, 0.3178], ["Sn", "2b", 0.5, 0.1694, 0.6948]], "relaxed_in": "r²SCAN", "before_relaxation": {"source": "a calculated one, made by putting other elements into a structure from the Materials Project or the Crystallography Open Database and relaxing it with the learned potential PET-OMat", "space_group": "Pmc2_1", "cell": {"a": 4.928, "b": 8.367, "c": 7.966}, "sites": [["Sr", "2a", 0, 0.0473, 0], ["Sr", "2b", 0.5, 0.4586, 0.0097], ["Ag", "2a", 0, 0.3339, 0.7078], ["Ag", "2a", 0, 0.3359, 0.3033], ["Ag", "2b", 0.5, 0.1608, 0.3155], ["Sn", "2b", 0.5, 0.1685, 0.693]]}}, "values": {"formation_energy_eV_per_atom": -0.399, "energy_above_hull_meV_per_atom": 34, "cohesive_energy_eV_per_atom": 2.98, "band_gap_eV": 0.0, "states_at_fermi_level_per_eV_per_atom": 0.63, "unenhanced_sommerfeld_coefficient_mJ_per_K2_per_mol_of_atoms": 1.48, "density_g_per_cm3": 6.43, "volume_Å3_per_atom": 26.59, "magnetic_order": "none", "formation_energy_with_spin_orbit_eV_per_atom": -0.399, "band_gap_with_spin_orbit_eV": 0.0, "states_at_fermi_level_with_spin_orbit_per_eV_per_atom": 0.61, "dimensions_of_bonding": 3, "is_polar": true, "nearest_neighbours_Å": {"Ag–Sn": 2.79, "Ag–Ag": 2.84, "Sr–Ag": 3.33}, "neighbours": {"Sr1": "8 Ag at 3.33 to 3.61 Å, 4 Sn (2 at 3.41 and 2 at 3.56 Å) and 4 Sr (2 at 4.03 and 2 at 4.18 Å)", "Sr2": "10 Ag at 3.35 to 3.58 Å, 2 Sn at 3.42 and 3.44 Å and 4 Sr (2 at 4.00 and 2 at 4.18 Å)", "Ag1": "2 Sn at 2.79 Å, 2 Ag at 2.86 and 3.13 Å and 6 Sr at 3.33 to 3.58 Å", "Ag2": "4 Ag (2 at 2.84, 1 at 2.86 and 1 at 3.13 Å) and 6 Sr at 3.37 to 3.56 Å", "Ag3": "2 Ag at 2.84 Å, 2 Sn at 2.91 and 2.97 Å and 6 Sr at 3.33 to 3.61 Å", "Sn": "4 Ag (2 at 2.79, 1 at 2.91 and 1 at 2.97 Å) and 6 Sr at 3.41 to 3.56 Å"}, "lowest_mixture_of_other_formulas": [{"formula": "SrAg2", "space_group": "Imma", "share_of_atoms": 0.5, "formation_energy_eV_per_atom": -0.287, "structure_is_from": "the Materials Project"}, {"formula": "SrAgSn", "space_group": "Imm2", "share_of_atoms": 0.5, "formation_energy_eV_per_atom": -0.578, "structure_is_by_analogy": true}], "energy_above_that_mixture_meV_per_atom": 34}, "notes_on_the_results": {"notes": ["Another structure of this formula, one from Alexandria in space group Cm, lies 2 meV per atom below the crystal, which counts as a tie, and has nearly the same volume.", "No lower state came from starting with parallel spins."]}, "run_times": {"relaxation_and_ground_state": ["The learned potential PET-MAD, first guess at the structure, which DFT may not use (12 atoms): 14 s on 4 vCPUs (Intel Xeon).", "r²SCAN single point (12 atoms, 45 k-points, spin-polarised): 7 s on 16 vCPUs (AMD EPYC).", "r²SCAN single point, 4 runs (12 atoms): from 18 s (108 k-points, light settings) to 99 s (300 k-points) on 4 vCPUs (Intel Xeon), summing to 3.6 min.", "r²SCAN relaxation (12 atoms, 128 k-points, 5 steps): 31 s on 4 vCPUs (AMD EPYC 9R45).", "r²SCAN single point with band energies (12 atoms, 144 k-points, bands at 145 k-points): 1.7 min on 4 vCPUs (Intel Xeon Platinum 8488C).", "r²SCAN single point with density of states (12 atoms, 72 k-points, 576-point k-mesh for the density of states): 49 s on 4 vCPUs (Intel Xeon 6975P-C).", "r²SCAN+SOC single point with density of states (12 atoms, 72 k-points, 576-point k-mesh for the density of states): 2.1 min on 16 vCPUs (AMD EPYC).", "Together these used 63 vCPU-minutes."]}}